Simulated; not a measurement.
{"series": "Y through openings in monolayer 1H-NbS₂", "what_changes": "the opening", "about": "These values are gathered from the members' own records, and the series may have further members that aren't given here. A pair of members is compared in the methods that have both. The methods disagree on it if two put it in opposite orders, each by more than any stated margin, and it's otherwise too close to tell if one is within that margin. Signs are counted likewise. A percentage is null where the mean size is within the margin. Agreement between methods doesn't show that they're right.", "quantities": [{"quantity": "the barrier for one neutral atom to pass through, from where it lands on the upper face (0 where it falls into the opening; a low one can hide a deep trap, as it leaves out the energy to get away), in eV", "methods_and_checks": ["Plane-wave PAW DFT in our DFT code, on a neutral, free-standing sheet. r²SCAN+rVV10 (in TaS₂ and NbS₂, rev-vdW-DF2) relaxed the minima and paths, which the learned potential PET-MAD-S 1.6 proposed, and the other functionals are single points at its structures. The barriers are unchecked, as we found no measured one for a metal's passage through a known opening. Against related measurements, mostly on supported sheets or bulk crystals, r²SCAN+rVV10 missed two of our marks. Taking a top under the free atom's energy plus 0.3 eV as passable, it gave 4 of 5 reported outcomes (3 of them inferred with DFT's help), but not the only one that was blocked, Au at bilayer silica. For K on graphene it gave a binding 46% (0.46 eV) stronger, and a height just over 7% lower, than those on graphite, against marks of 25% and 7%. It met our marks on 6 bond lengths in graphene's holes (1.2% off on average; 4 are EXAFS fits of N-doped carbon powders) and on adatoms' sites and magnetism (5 of 6 right, but not Co's site). The search can miss a lower path or minimum. A second one, with other random starts and twice the effort, moved 5 of 58 random cases' barriers by over 0.1 eV: one down by 0.4 eV (53%), and four up by 8 to 14%. Another learned potential led DFT to a barrier over 0.1 eV lower in 2 of 27 (by 4 to 5%), and to such a deeper minimum in 1 of 28 (by 7% of its binding). Cells about twice as large moved 10 barriers by 0.05 eV on average (1.5% of their mean, but 45% of the smallest), and their binding energies by up to 7%, though the cases that depend most on the k-mesh weren't among them. In 4 cases VASP, on the same structures, differed by up to 0.02 eV in the barrier (at most 8%) and up to 0.13 eV in the binding energy (29% of that one)."], "members": [{"member": "no defect", "rev-vdW-DF2": 4.56, "r²SCAN+rVV10": 4.87, "RPBE": 4.43}, {"member": "one S vacancy in the upper face", "rev-vdW-DF2": 2.77, "r²SCAN+rVV10": 2.89, "RPBE": 2.69}, {"member": "two S vacancies, one in each face and as close as they can be", "rev-vdW-DF2": 2.08, "r²SCAN+rVV10": 2.11, "RPBE": 1.8}], "agreement": {"margin": 0.1, "all methods": {"on_each_member's_sign": {"agree": 3, "disagree": 0}, "on_each_pair's_order": {"agree": 3, "disagree": 0}}, "r²SCAN+rVV10 against rev-vdW-DF2": {"on_each_member's_sign": {"agree": 3, "disagree": 0}, "on_each_pair's_order": {"agree": 3, "disagree": 0}, "mean_difference": 0.153, "mean_absolute_difference_as_percent_of_the_mean_size": 4.9, "mean_absolute_difference_in_changes_between_members_as_percent_of_their_mean_size": 11.3}, "RPBE against rev-vdW-DF2": {"on_each_member's_sign": {"agree": 3, "disagree": 0}, "on_each_pair's_order": {"agree": 3, "disagree": 0}, "mean_difference": -0.163, "mean_absolute_difference_as_percent_of_the_mean_size": 5.2, "mean_absolute_difference_in_changes_between_members_as_percent_of_their_mean_size": 8.1}}}, {"quantity": "the atom's binding energy in the deepest minimum that was found at the opening with the sheet's atoms in their places, from the free atom (positive where it binds), in eV", "methods_and_checks": ["Plane-wave PAW DFT in our DFT code, on a neutral, free-standing sheet. r²SCAN+rVV10 (in TaS₂ and NbS₂, rev-vdW-DF2) relaxed the minima and paths, which the learned potential PET-MAD-S 1.6 proposed, and the other functionals are single points at its structures. The barriers are unchecked, as we found no measured one for a metal's passage through a known opening. Against related measurements, mostly on supported sheets or bulk crystals, r²SCAN+rVV10 missed two of our marks. Taking a top under the free atom's energy plus 0.3 eV as passable, it gave 4 of 5 reported outcomes (3 of them inferred with DFT's help), but not the only one that was blocked, Au at bilayer silica. For K on graphene it gave a binding 46% (0.46 eV) stronger, and a height just over 7% lower, than those on graphite, against marks of 25% and 7%. It met our marks on 6 bond lengths in graphene's holes (1.2% off on average; 4 are EXAFS fits of N-doped carbon powders) and on adatoms' sites and magnetism (5 of 6 right, but not Co's site). The search can miss a lower path or minimum. A second one, with other random starts and twice the effort, moved 5 of 58 random cases' barriers by over 0.1 eV: one down by 0.4 eV (53%), and four up by 8 to 14%. Another learned potential led DFT to a barrier over 0.1 eV lower in 2 of 27 (by 4 to 5%), and to such a deeper minimum in 1 of 28 (by 7% of its binding). Cells about twice as large moved 10 barriers by 0.05 eV on average (1.5% of their mean, but 45% of the smallest), and their binding energies by up to 7%, though the cases that depend most on the k-mesh weren't among them. In 4 cases VASP, on the same structures, differed by up to 0.02 eV in the barrier (at most 8%) and up to 0.13 eV in the binding energy (29% of that one)."], "members": [{"member": "no defect", "rev-vdW-DF2": 7.2, "r²SCAN+rVV10": 7.02, "RPBE": 6.4}, {"member": "one S vacancy in the upper face", "note": "In rev-vdW-DF2 a minimum away from the opening lies 0.17 eV deeper.", "rev-vdW-DF2": 6.41, "r²SCAN+rVV10": 6.68, "RPBE": 5.77}, {"member": "two S vacancies, one in each face and as close as they can be", "note": "In rev-vdW-DF2 a minimum with an atom of the sheet out of its place lies 0.49 eV deeper.", "rev-vdW-DF2": 6.58, "r²SCAN+rVV10": 6.73, "RPBE": 5.88}], "agreement": {"margin": 0.1, "all methods": {"on_each_member's_sign": {"agree": 3, "disagree": 0}, "on_each_pair's_order": {"agree": 2, "disagree": 0, "too_close_to_tell": 1}}, "r²SCAN+rVV10 against rev-vdW-DF2": {"on_each_member's_sign": {"agree": 3, "disagree": 0}, "on_each_pair's_order": {"agree": 2, "disagree": 0, "too_close_to_tell": 1}, "mean_difference": 0.08, "mean_absolute_difference_as_percent_of_the_mean_size": 3.0, "mean_absolute_difference_in_changes_between_members_as_percent_of_their_mean_size": 57.0}, "RPBE against rev-vdW-DF2": {"on_each_member's_sign": {"agree": 3, "disagree": 0}, "on_each_pair's_order": {"agree": 3, "disagree": 0}, "mean_difference": -0.713, "mean_absolute_difference_as_percent_of_the_mean_size": 10.6, "mean_absolute_difference_in_changes_between_members_as_percent_of_their_mean_size": 20.3}}}]}